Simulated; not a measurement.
{"formula": "LiNbO3", "space_group": "R3c", "property": "relaxed structure and ground state", "method": {"name": "PBE", "program": "dft", "in_general": "The crystal is relaxed with density functional theory in a plane-wave PAW code, using PBE, a GGA functional, with spin. DFT starts from a learned potential's guess (PET-MAD or PET-OMat) where that lies near the starting structure, and from the starting structure too where the guess goes far. A few collinear magnetic orders are tried wherever a moment survives, and the relaxation keeps the starting symmetry unless such an order lowers it. All this is at 0 K, for perfectly ordered crystals, without zero-point energy, spin–orbit coupling, a Hubbard U or long-range dispersion forces."}, "structure": {"cell": {"a": 5.19, "c": 14.015}, "sites": [["Li", "6a", 0, 0, 0], ["Nb", "6a", 0, 0, 0.2189], ["O", "18b", 0.0474, 0.3422, 0.2816]], "relaxed_in": "PBE", "starting_structure": "a measured one from the Crystallography Open Database", "before_relaxation": {"space_group": "R3c", "cell": {"a": 5.151, "c": 13.865}, "sites": [["Li", "6a", 0, 0, 0], ["Nb", "6a", 0, 0, 0.2171], ["O", "18b", 0.0478, 0.3428, 0.2812]]}}, "values": {"volume_Å3_per_atom": 10.9, "density_g_per_cm3": 4.51, "formation_energy_eV_per_atom": -2.571, "band_gap_eV": 3.54, "least_direct_gap_eV": 3.59, "magnetic_order": "none"}, "measured": ["Measured at 300 K: a = 5.151 Å and c = 13.865 Å (Boysen and Altorfer, Acta Crystallographica B, 1994; COD 2101175). The relaxed volume is 2.6% larger. In the measured cell, the relaxed fractional coordinates put every atom within 0.02 Å of its measured place."], "notes_on_the_results": {"notes": ["Relaxed LiNbO₃: space group R3c, 10 atoms in the primitive cell, 10.90 Å³ per atom, 4.51 g/cm³", "Neighbours: Li has 6 O (3 at 2.08 and 3 at 2.27 Å) [LiO₆ octahedron, angles 75 to 109°]. Nb has 6 O (3 at 1.88 and 3 at 2.16 Å) [NbO₆ octahedron, uneven bonds, angles 79 to 100°]. O has 2 Nb at 1.88 and 2.16 Å and 2 Li at 2.08 and 2.27 Å. The shortest Li–Nb distance is 3.07 Å, Li–Li 3.80 Å and Nb–Nb 3.80 Å.", "Formation energy: −2.571 eV per atom, from bcc Li (space group Im-3m), bcc Nb (space group Im-3m) and O₂ molecules.", "Magnetism: no moments survive from a start with parallel spins.", "Band gap (PBE): 3.54 eV, indirect, from a point near k = (0, 0, 0.36) to a point near k = (0.23, 0.38, 1). The least direct gap is 3.59 eV, at Γ. Here k is in the reciprocal axes of the conventional cell."]}, "run_times": {"this_calculation": ["PBE single point, 2 runs (10 atoms): 2 s (7×7×7 k-mesh) and 4 s (108 k-points, spin-polarised) on 4 vCPUs (AMD EPYC).", "PBE relaxation (10 atoms, 108 k-points, 7 steps): 24 s on 4 vCPUs (Intel Xeon).", "PBE single point with band energies, 2 runs (10 atoms, 108 k-points): 3 s (bands at 29 k-points) and 5 s (bands at 67 k-points) on 4 vCPUs (AMD EPYC).", "Together these used 2.5 vCPU-minutes."]}}